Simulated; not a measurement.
{"formula": "YMg4Pd15", "space_group": "P4/mmm", "property": "optical response and colour of a metal", "method": {"name": "r²SCAN", "program": "dft", "known_error": "In our tests on 21 metals, its reflectance near 633 nm missed the measured one by 4 percentage points in the median, but by 19 to 28 in copper, TiN and AuAl₂, and in an earlier test by 38 in VN."}, "notes": ["The spectrum is that of independent particles, without local fields or spin–orbit coupling. The free electrons' damping isn't calculated, but taken as 0.1 eV. The transitions between bands are smeared by 0.1 eV, and their lifetimes, which would smooth peaks and dips, are left out.", "A reflectance is a flat surface's at normal incidence, and the colour is that of its mirror reflection in daylight. They and ε are means over polarisations. The film is free-standing and has that mean ε, and the sunlight is AM1.5G. The sphere is far smaller than the wavelength, and a value for a range is a mean over photon energy. The dip is the lowest clear local minimum from 390 to 750 nm, and its place is only rough.", "The lowest plasmon is taken as the first energy at which ε₁ rises through zero with an ε₂ under 2, or under 5 if that zero is sharp."], "structure": {"cell": {"a": 3.998, "c": 19.538}, "sites": [["Y", "1a", 0, 0, 0], ["Mg", "2g", 0, 0, 0.2066], ["Mg", "2g", 0, 0, 0.4018], ["Pd", "1c", 0.5, 0.5, 0], ["Pd", "2e", 0, 0.5, 0.5], ["Pd", "2h", 0.5, 0.5, 0.206], ["Pd", "2h", 0.5, 0.5, 0.4026], ["Pd", "4i", 0, 0.5, 0.1078], ["Pd", "4i", 0, 0.5, 0.3044]], "relaxed_in": "r²SCAN", "starting_structure": "a calculated one from the Alexandria database"}, "values": {"unscreened_plasma_energy_of_free_electrons_eV": 4.51, "least_unscreened_plasma_energy_over_polarisations_eV": 4.02, "polarisation_of_plasmon_and_onset": "across c", "lowest_plasmon_eV": null, "interband_onset_eV": null, "reflectance_percent": {"450 nm": 58, "550 nm": 53, "633 nm": 54, "650 nm": 54}, "permittivity_at_633_nm": {"ε1": -2.1, "ε2": 17}, "dip_in_reflectance": {"wavelength_nm": 530, "reflectance_percent": 53}, "interband_ε2": {"0.5 eV": 78, "0.75 eV": 41, "1 eV": 24, "1.25 eV": 18, "1.5 eV": 16, "2 eV": 17, "3 eV": 12, "5 eV": 5.9}, "plasmonic_quality_−ε1/ε2_at_633_nm": 0.12, "colour_CIELAB": {"L*": 78, "a*": 2, "b*": -4, "C*": 4}, "sunlight_absorbed_by_an_opaque_piece_percent": 37, "daylight_through_a_10_nm_film_percent": 26, "width_of_hyperbolic_range_eV": 0.0, "absorption_of_a_small_sphere_in_water_um2_per_um3": {"400 to 700 nm": 17, "700 to 1350 nm": 6.5}, "mean_interband_ε2_from_800_to_2500_nm": 31}, "ground_state": {"method": "r²SCAN", "program": "dft", "energy_above_hull_meV_per_atom": 15, "magnetic_order": "none"}, "notes_on_the_results": {"notes": ["The free electrons' plasma energy is 4.51 eV (4.7 across c and 4.0 along c). The plasmon is given for light polarised across c, where the crystal conducts best. That polarisation's ε₁ first rises through zero at 8.00 eV, but with an ε₂ of 2.1 that is too damped to count as a plasmon. With such a loss a zero counts only if its width is under a fifth of its energy, and this one's width is 3.73 eV. That polarisation has no plasmon up to 24 eV.", "For light polarised across c, the ε₂ of the transitions between bands is already over 1 at 0.3 eV, the lowest energy that is looked at, so no onset is given.", "The absorption of a small sphere of it in water has no strong, clear peak between 0.5 and 5 eV, but rises to 87 μm² per μm³ by 5 eV. The sphere's plasmon needs ε₁ near −3.5 and a small ε₂."]}, "run_times": {"this_property": ["r²SCAN single point with independent-particle optics (20 atoms, 256 k-points, 128-point k-mesh for the optics, 338 bands, k·p interpolation between the k-points): 8.6 min on 4 vCPUs (Intel Xeon)."]}}